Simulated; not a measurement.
{"formula": "SnCO3", "space_group": "Pnma", "property": "refractive index and optical absorption", "method": {"name": "r²SCAN by independent particles, moved to HSE06's gap, without excitons, local fields, phonons or spin–orbit coupling", "program": "dft", "known_error": "In our tests on 54 crystals with direct gaps over 1.2 eV, it missed the refractive index measured below the gap by 3% on average, while Abbe numbers were about a quarter too high, and absorption near the edge was often only half the measured."}, "notes": ["Local fields would lower the index and the absorption most for light polarised perpendicular to its chains.", "The onsets share the error of HSE06's gap. In our tests on 31 oxides and halides of Zn, Cd, Ga, In, Ge, Sn or Sb, HSE06's gap was nearly always narrower than the measured one, by 0.55 eV on average.", "Coordinates of k are in the reciprocal axes of the conventional cell.", "The remaining notes are on the crystal's structure and ground state.", "The gap in r²SCAN is typically 20 to 30% too narrow, by our tests."], "caution": "The crystal's structure or ground state is in some doubt; see the notes after the results.", "structure": {"cell": {"a": 5.628, "b": 5.173, "c": 9.712}, "sites": [["Sn", "4c", 0.1442, 0.25, 0.1176], ["C", "4c", 0.1858, 0.25, 0.8316], ["O", "4c", 0.2079, 0.25, 0.7049], ["O", "8d", 0.174, 0.0381, 0.9068]], "relaxed_in": "r²SCAN", "starting_structure": "a calculated one from the Alexandria database"}, "values": {"refractive_index_at_long_wavelengths": 1.97, "electronic_permittivity": 3.86, "refractive_index_at_589_nm": 2.03, "refractive_index_at_589_nm_by_polarisation": {"along a": 1.92, "along b": 2.06, "along c": 2.1}, "birefringence_at_long_wavelengths": 0.179, "birefringence_at_589_nm": 0.177, "abbe_number": 20, "onset_of_direct_absorption_at_1_per_μm_eV": 4.44, "onset_above_band_gap_eV": 0.74, "onset_of_direct_absorption_at_10_per_μm_eV": 4.45, "direct_absorption_at_589_nm_per_μm": 0, "efficiency_of_an_ideal_solar_cell_0.5_μm_thick_by_direct_absorption_percent": 0.0}, "ground_state": {"method": "r²SCAN", "program": "dft", "energy_above_hull_meV_per_atom": 194, "magnetic_order": "none"}, "notes_on_the_results": {"notes": ["Every transition is moved up by 0.70 eV, which makes the least direct gap 4.44 eV, as in HSE06. The band gap in HSE06 is 3.70 eV, and without phonons nothing is absorbed between the two.", "The transition across r²SCAN's least direct gap, at a point near k = (0.18, 0.18, 0.13), is weak: its Kane energy 2|p|²/m is 0.67 eV, as a mean over polarisations (1.6 along a, 0.12 along b and 0.30 along c). The first transition at that point whose mean Kane energy is 1 eV or more lies 0.55 eV higher. But absorption is strong just above that gap, so the transition across the least direct gap doesn't describe the edge.", "Up to 11 eV, the mean ε₂, smoothed by 0.1 eV, has peaks of 3.7 at 4.7 eV, 5.0 at 6.1 eV and 5.2 at 7.5 eV.", "The remaining notes are on the crystal's structure and ground state.", "The crystal's relaxation moved far from the starting structure.", "Another structure of this formula, one built by analogy with a form of PbCO₃, in space group Pnma too but with its atoms arranged differently, lies 37 meV per atom below the crystal."]}, "run_times": {"this_property": ["HSE06 single point with band energies (20 atoms, 32 k-points, bands at 2 k-points): 26 s on 16 vCPUs (Intel Xeon).", "r²SCAN single point with independent-particle optics (20 atoms, 72 k-points, 36-point k-mesh for the optics, 133 bands, k·p interpolation between the k-points): 57 s on 4 vCPUs (Intel Xeon).", "r²SCAN single point with independent-particle optics (20 atoms, 72 k-points, 1 k-point for the optics, 35 empty bands): 23 s on 4 vCPUs (Intel Xeon).", "Together these used 12 vCPU-minutes."]}}